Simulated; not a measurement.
{"formula": "Al7BN8", "space_group": "Cm", "property": "point defect", "of": {"defect": "Si on Al's site", "site": ["Al", "2a", 0.5158, 0, 0.004]}, "method": {"name": "DD-RSH-CAM supercell at one k-point, with the atoms relaxed from where r²SCAN left them after a search in PBEsol, and corrected for its size, with r²SCAN's changes of energy in a larger supercell of 240 atoms", "program": "VASP 6.6.1, with our DFT code for the band gap and the permittivities, and pydefect 0.10.1 for the correction", "known_error": "Seventeen donors' levels were 0.19 eV from measured ones on average, but the six deeper than 0.1 eV were 0.4 off and the worst 1.7; those tests had no larger supercell and no relaxation in the hybrid."}, "notes": ["Only the nearest neighbours are listed, so longer bonds may be left out. An element's sites are numbered in the order in which the structure lists them.", "The remaining notes are on the crystal's structure and ground state.", "The gap in r²SCAN is typically 20 to 30% too narrow, by our tests."], "caution": "Some of these results are doubtful; see the notes after them.", "structure": {"cell": {"a": 9.765, "b": 6.091, "c": 7.182, "beta": 132.7}, "sites": [["Al", "2a", 0, 0, 0], ["Al", "2a", 0.0951, 0, 0.6771], ["Al", "2a", 0.5158, 0, 0.004], ["Al", "4b", 0.2637, 0.2519, 0.5113], ["Al", "4b", 0.3422, 0.2446, 0.1726], ["B", "2a", 0.5887, 0, 0.6741], ["N", "2a", 0.3235, 0, 0.0039], ["N", "2a", 0.4203, 0, 0.6709], ["N", "2a", 0.7938, 0, 0.9766], ["N", "2a", 0.9055, 0, 0.6749], ["N", "4b", 0.0727, 0.2707, 0.5221], ["N", "4b", 0.1504, 0.2458, 0.1743]], "relaxed_in": "r²SCAN", "starting_structure": "an ordered model of a disordered alloy, made by putting other elements into a structure from the Materials Project or the Crystallography Open Database and relaxing it with the learned potential PET-OMat"}, "values": {"host_band_gap_eV": 5.96, "stable_charges": null, "transition_levels": [{"charges": "+1/-1", "above_valence_band_eV": null, "below_conduction_band_eV": null}]}, "ground_state": {"method": "r²SCAN", "program": "our DFT code", "energy_above_hull_meV_per_atom": 136, "magnetic_order": "none"}, "notes_on_the_results": {"notes": ["Charges from +1 to −1 were calculated, in a supercell of 96 atoms whose images lie 9.8 Å apart. There, at one mean-value k-point, away from Γ, VASP relaxed 37 defect structures with PBEsol, and then, with r²SCAN, the best at each charge that the defect held. A relaxation stops, often at its first step in the second functional, once it is predicted to gain under 4 meV more in the first or 8 meV in the second, and that gain is counted. One that runs out of steps may have up to 50 meV left. The size correction (after Kumagai and Oba) uses a static permittivity of 8.9 to 9.6 by axis. Each of three sites of Al had its own search through the charges. The numbers here are for the site Al3, on which the defect costs least in PBEsol at a charge of +1. Of the five sites that Al has, only three were calculated.", "VASP then relaxed the perfect cell and three of the defect's structures in DD-RSH-CAM, on the same lattice. The perfect cell's atoms moved by up to 0.01 Å, which gained 0.01 eV, and the defect's structures were given the same moves beforehand. The valence-band top is the perfect cell's highest level, moved by r²SCAN's step from its k-point to the true top. The gap of 5.96 eV is DD-RSH-CAM's by our DFT code on r²SCAN's structure, plus the 0.01 eV by which relaxing widened it at the cell's k-point. DD-RSH-CAM's share of exact exchange falls from 100% at short range to 23% at long range, which is the inverse of the crystal's electronic permittivity, and is half way between at 0.3 Å.", "The study in r²SCAN has these doubts. At a charge of −1, but for the move of the conduction-band bottom to HSE06's, electrons are bound hardly more deeply than in the perfect crystal, if at all, and may lie on the host. So that charge isn't counted. Whether a charge more negative than 0 is stable isn't known, since that turns on an energy that this method can't give. The hybrid started only from its structures, so a level beside a charge of −1 isn't settled here either.", "With r²SCAN, VASP also relaxed the states that are stable or nearly so in a larger supercell, of 240 atoms whose images lie 14.4 Å apart, and corrected them likewise. That changed their energies by −0.01 eV at +1 and +0.07 eV at −1. DD-RSH-CAM wasn't run in that cell, and its energies at those charges are given the same changes.", "As the Fermi level rises through the gap, the defect's charge seems to go from +1 to −1. (+1/−1) isn't settled: at a charge of 0, the search for a trapped electron found only one that has at most a quarter of its orbital on any one atom, and whose depth this method can't give. Such a carrier can still be a small polaron that one atom shares with its neighbours. By r²SCAN or r²SCAN+rVV10, with the self-interaction taken out, most that we examined had over two thirds of their orbital on seven atoms. Whatever that state's energy, the charges +1 and −1 cross 5.12 eV above the valence-band top and 0.84 eV below the conduction-band bottom, so the donor level is at least that deep. The charge of −1 may not be stable at all, since the state at a charge of 0 may lie lower.", "Counting from the valence-band top, the study from r²SCAN's energies, in HSE06's gap of 5.1 eV, has (+1/−1) unsettled at 4.62 eV. Not all of that study's levels are settled.", "At a charge of +1, it has 4 N at 1.75 to 1.78 Å, where Al had 4 N at 1.85 to 1.89 Å. At a charge of −1, it has 4 N at 1.73 to 1.78 Å, where Al had 4 N at 1.85 to 1.89 Å.", "The defect's own relaxation in DD-RSH-CAM gained 0.01 eV at +1 and 0.03 eV at −1.", "The levels on the other sites are only for information, and are from r²SCAN's energies in the first supercell, counted from HSE06's valence-band top. On Al4 it costs 0.02 eV less in mid-gap, and has (+1/0) at 4.33 eV; (0/−1) at 4.96 eV. On Al5 it costs 0.06 eV more in mid-gap, and has (+1/−1) unsettled at 4.61 eV. So a lower state on another site may have been missed.", "These further numbers aren't settled. A state at a charge of 0 isn't counted, since a carrier is held only weakly or loosely, and a distortion that wasn't calculated might trap it. If it is counted, then by DD-RSH-CAM's own states, at +1, 0 and −1, the metastable (+1/0) lies 0.78 eV below the conduction-band bottom, and the uncounted state at a charge of 0 misses being stable by 0.06 eV."]}, "run_times": {"this_property": ["Our DFT code, r²SCAN DFPT permittivity and Born charges with their ground state (16 atoms, 4×4×4 k-mesh, further k-points of its own for the field's response): 8 s on 16 vCPUs (AMD EPYC).", "Our DFT code, RPA@r²SCAN dielectric matrix at one q-point with its ground state (16 atoms, 4 k-points, 655 empty bands, 150 eV screening cutoff): 11 s on 16 vCPUs (AMD EPYC).", "Our DFT code, DD-RSH-CAM single point (16 atoms, 32 k-points): 24 s on 16 vCPUs (AMD EPYC).", "Our DFT code, r²SCAN single point (16 atoms, 4×4×4 k-mesh): 10 s on 4 vCPUs (AMD EPYC).", "Our DFT code, HSE06 single point (16 atoms, 32 k-points): 18 s on 16 vCPUs (AMD EPYC).", "Our DFT code, r²SCAN single point with band energies (16 atoms, 108 k-points, bands at 4 k-points): 11 s on 4 vCPUs (AMD EPYC).", "Our DFT code, r²SCAN DFPT Γ-point phonons, permittivity and Born charges with their ground state (16 atoms, 4×4×4 k-mesh, further k-points of its own for the field's response): 24 s on 16 vCPUs (AMD EPYC).", "pydefect, finite-size charge corrections, 60 runs: 2 to 5 s each on 4 vCPUs, summing to 2.7 min.", "Its runs, timed or not, include those on the perfect crystal, and the semilocal search for the defect's structures."]}}